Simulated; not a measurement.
{"formula": "AlN", "space_group": "P4_2/mnm", "property": "point defect", "of": {"defect": "O on N's site"}, "method": {"name": "DD-RSH-CAM supercell at one k-point, with the atoms held where r²SCAN left them after a search in PBEsol, and corrected for its size", "program": "VASP 6.6.1, with our DFT code for the band gap and the permittivities, and pydefect 0.10.1 for the correction", "known_error": "Seventeen donors' levels were 0.19 eV from measured ones on average, but the six deeper than 0.1 eV were 0.4 off and the worst 1.7."}, "notes": ["Charges from +1 to −1 were calculated, in a supercell of 64 atoms whose images lie 9.7 Å apart. There, at one mean-value k-point, away from Γ, VASP relaxed twelve defect structures with PBEsol, and then, with r²SCAN, the best at each charge that the defect held. A relaxation stops, often at its first step in the second functional, once it is predicted to gain under 4 meV more in the first or 8 meV in the second, and that gain is counted. One that runs out of steps may have up to 50 meV left. The size correction (after Kumagai and Oba) uses a static permittivity of 6.9 to 8.3 by axis.", "Only the nearest neighbours are listed, so longer bonds may be left out.", "The remaining notes are on the crystal's structure and ground state.", "The gap in r²SCAN is typically 20 to 30% too narrow, by our tests."], "caution": "Some of these results are doubtful; see the notes after them.", "values": {"host_band_gap_eV": 6.13, "stable_charges": null, "transition_levels": [{"charges": "+1/-1", "above_valence_band_eV": null, "below_conduction_band_eV": null}]}, "structure": {"cell": {"a": 5.286, "c": 3.1}, "sites": [["Al", "4f", 0.1768, 0.1768, 0], ["N", "4g", 0.1848, 0.8152, 0]], "relaxed_in": "r²SCAN", "starting_structure": "a calculated one from the Open Quantum Materials Database"}, "ground_state": {"method": "r²SCAN", "program": "our DFT code", "energy_above_hull_meV_per_atom": 33, "magnetic_order": "none"}, "notes_on_the_results": {"notes": ["VASP then ran DD-RSH-CAM on two of the defect's structures and on the perfect cell, with the atoms held. Those are the states that were stable in r²SCAN or might become so, and the hybrid hasn't tested any other charge. The valence-band top is the perfect cell's highest level, moved by r²SCAN's step from its k-point to the true top, and the gap of 6.1 eV is DD-RSH-CAM's by our DFT code. DD-RSH-CAM's share of exact exchange falls from 100% at short range to 24% at long range, which is the inverse of the crystal's electronic permittivity, and is half way between at 0.3 Å.", "As the Fermi level rises through the gap, the defect's charge seems to go from +1 to −1. (+1/−1) isn't settled: at a charge of 0, the search for a trapped electron found only one that has at most a quarter of its orbital on any one atom, and whose depth this method can't give. Such a carrier can still be a small polaron that one atom shares with its neighbours. By r²SCAN or r²SCAN+rVV10, with the self-interaction taken out, most that we examined had over two thirds of their orbital on seven atoms. Whatever that state's energy, the charges +1 and −1 cross 5.40 eV above the valence-band top and 0.73 eV below the conduction-band bottom, so the donor level is at least that deep. The charge of −1 may not be stable at all, since the state at a charge of 0 may lie lower.", "Counting from the valence-band top, the study from r²SCAN's energies, in HSE06's gap of 5.2 eV, has (+1/−1) unsettled at 4.81 eV.", "At a charge of +1, it has 4 Al at 1.91 to 2.00 Å, where N had 4 Al at 1.86 to 1.91 Å. At a charge of −1, it has 4 Al at 1.83 to 2.17 Å, where N had 4 Al at 1.86 to 1.91 Å (of which 1 Al is now 2.96 Å away), and lies 1.1 Å off the site.", "The remaining notes are on the crystal's structure and ground state.", "The crystal lies 33 meV per atom above another structure of this formula, a measured one (COD 9008860) in space group P6_3mc."]}, "run_times": {"this_property": ["Our DFT code, r²SCAN DFPT permittivity and Born charges with their ground state (8 atoms, 90 k-points, further k-points of its own for the field's response): 10 s on 4 vCPUs (AMD EPYC).", "Our DFT code, RPA@r²SCAN dielectric matrix at one q-point with its ground state (8 atoms, 8 k-points, 777 empty bands, 150 eV screening cutoff): 15 s on 4 vCPUs (Intel Xeon).", "Our DFT code, DD-RSH-CAM single point (8 atoms, 54 k-points): 7 s on 16 vCPUs (Intel Xeon).", "Our DFT code, DD-RSH-CAM's screened stand-in single point with band energies (8 atoms, 54 k-points, bands at 1 k-point): 8 s on 16 vCPUs (Intel Xeon).", "Our DFT code, r²SCAN single point (8 atoms, 90 k-points): 4 s on 4 vCPUs (AMD EPYC).", "Our DFT code, HSE06 single point with band energies (8 atoms, 54 k-points, bands at 1 k-point): 7 s on 16 vCPUs (AMD EPYC).", "Our DFT code, r²SCAN single point with band energies (8 atoms, 250 k-points, bands at 4 k-points): 5 s on 4 vCPUs (AMD EPYC).", "Our DFT code, r²SCAN DFPT Γ-point phonons, permittivity and Born charges with their ground state (8 atoms, 90 k-points, further k-points of its own for the field's response): 16 s on 4 vCPUs (AMD EPYC).", "pydefect, finite-size charge corrections, 17 runs: 1 to 3 s each on 4 vCPUs (AMD EPYC), summing to 38 s.", "Its runs, timed or not, include those on the perfect crystal, and the semilocal search for the defect's structures."]}}